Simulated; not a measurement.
{"formula": "KSrB5O9", "space_group": "P2_1/c", "property": "orbital make-up of the electronic states", "method": {"name": "r²SCAN, with Löwdin's projections of the states", "program": "our DFT code", "known_error": "In our tests on 61 crystals, our DFT code and VASP agreed within 0.05 eV on a centre and 1 point on a share nine times in ten, but another choice of orbitals often changes a share by 10 to 60% of itself, and typically moves a centre by 0.1 eV, or by 0.3 for an early metal's d and 0.7 for a metal's p."}, "notes": ["Our DFT code projects the states on free atoms' orbitals, made orthogonal by Löwdin's method, and our own script averages over energy, so counts and shares are approximate.", "A shell's centre is the mean energy of the middle 80% of its filled states, over all its element's atoms, and its marks are the means around their 10% and 90% points. Its count includes its share of the bonds, so a formally empty shell has one too.", "What a shell has below the lowest energy that is counted, as in the 2s bands of N, O and F, is left out, so its count can be short.", "Energies are from the valence-band top, and states are counted down to −12 eV, or −17 for K 3p. A shell may have gaps between its marks, so its centre is a mean and needn't be a level. Weight in a distant band can pull a mark far out, and the centre too.", "The shares of the highest filled and the lowest empty state are means over any states that are degenerate with them. Those within 0.3 eV can differ, since a flatter band nearby can outweigh that state.", "The empty d shell of Sr is projected on for the shares, and not for the counts.", "The d shell of Sr is wide enough to take in part of the neighbours' states, so its weight in the filled states can be too high.", "The remaining notes are on the crystal's structure and ground state.", "The gap in r²SCAN is typically 20 to 30% too narrow, by our tests."], "caution": "Some of these results are doubtful; see the notes after them.", "values": {"filled_shells": {"K 3p": {"electrons_per_atom": 6.0, "centre_eV": -11.05, "lower_mark_eV": -11.2, "upper_mark_eV": -11.0}, "B 2p": {"electrons_per_atom": 1.1, "centre_eV": -5.05, "lower_mark_eV": -7.6, "upper_mark_eV": -2.3}, "O 2p": {"electrons_per_atom": 5.0, "centre_eV": -2.93, "lower_mark_eV": -7.2, "upper_mark_eV": -0.5}}, "shares_within_0.3_eV_of_the_valence_band_top_percent": {"O 2p": 95, "Sr 4d": 1, "B 2p": 1, "the rest": 3}, "shares_within_0.3_eV_of_the_conduction_band_bottom_percent": {"Sr 4d": 14, "B 2p": 3, "O 2p": 3, "the rest": 80}, "shares_of_the_highest_filled_state_percent": {"O 2p": 96, "B 2p": 1, "the rest": 3}, "shares_of_the_lowest_empty_state_percent": {"Sr 4d": 12, "B 2p": 2, "O 2p": 1, "the rest": 84}}, "structure": {"cell": {"a": 6.677, "b": 7.956, "c": 14.246, "beta": 93.11}, "sites": [["K", "4e", 0.0004, 0.1538, 0.399], ["Sr", "4e", 0.4221, 0.5155, 0.739], ["B", "4e", 0.0356, 0.2161, 0.6724], ["B", "4e", 0.1177, 0.5057, 0.3067], ["B", "4e", 0.3086, 0.723, 0.3966], ["B", "4e", 0.331, 0.1952, 0.5644], ["B", "4e", 0.4388, 0.713, 0.062], ["O", "4e", 0.055, 0.0998, 0.1962], ["O", "4e", 0.1372, 0.1774, 0.5857], ["O", "4e", 0.1414, 0.1326, 0.7525], ["O", "4e", 0.1725, 0.6671, 0.8412], ["O", "4e", 0.2802, 0.548, 0.3644], ["O", "4e", 0.2915, 0.7355, 0.497], ["O", "4e", 0.373, 0.1709, 0.4718], ["O", "4e", 0.4086, 0.7016, 0.1537], ["O", "4e", 0.4807, 0.2351, 0.6304]], "relaxed_in": "r²SCAN", "starting_structure": "a measured one from the Crystallography Open Database"}, "ground_state": {"method": "r²SCAN", "program": "our DFT code", "energy_above_hull_meV_per_atom": 0, "magnetic_order": "none"}, "notes_on_the_results": {"notes": ["The highest energy at which K 3p holds most of the states is −10.94 eV, and the next band begins 1.85 eV above that.", "The rest of the states lies in shells that aren't named, such as most elements' outer s, or in no orbital, as between the atoms. At the conduction-band bottom it is so large that the named shells are a poor description. Most metals' empty p shells aren't projected on, so their neighbours' counts and shares take in part of that weight."]}, "run_times": {"this_property": ["Our DFT code, r²SCAN single point with density of states, 2 runs (64 atoms, 48 k-points, 252-point k-mesh for the density of states): 5.8 to 6.2 min each on 16 vCPUs (AMD EPYC).", "Of these, the runs added for the analysis of the shells (methods run: r²SCAN) used 99 vCPU-minutes.", "Of these, the runs added for the analysis of the band edges (methods run: r²SCAN) used 93 vCPU-minutes.", "A calculation may also rest on runs that weren't added for it."]}}